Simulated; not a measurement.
{"step": "Rh(CH2CHCH2)3* → Rh(CH2CHCH2)2* + CH2CHCH2*", "face": "Rh(100)", "about": "Part of a network of reactions for the thermal atomic layer deposition of Rh on itself. The slab was cut from the crystal at rev-vdW-DF2's lattice (a = 3.811 Å), and is 7.6 Å thick, with its lowest 60% of atoms held. In rev-vdW-DF2 its surface energy is 14% above that of the lowest face that was tried, (111). In rev-vdW-DF2's tests of this slab with Cl, CO and an adatom, a finer k-mesh than the energies' moved an energy of adsorption by up to 0.01 eV (0.6%), a wider cell (where the site was the same) by 0.007 eV (0.4%), and more held layers by 0.02 eV (1.1%), where the percentages are of those energies' mean size.", "method": "Plane-wave PAW DFT in our DFT code. rev-vdW-DF2 made the structures and vibrations, from starts that learned potentials proposed, and r²SCAN+rVV10, optB88-vdW and RPBE are single points on those structures. optB88-vdW is close kin to rev-vdW-DF2, so their agreement shows little, and RPBE has no dispersion, so it binds large fragments too weakly. A star marks what is adsorbed. Each fragment is alone in its cell on a clean face, where a film that grows is crowded and rough. Energies are electronic, with no zero-point energy unless they say so. The slab is Rh125, with its lowest 75 atoms held, in a cell of 1.82 nm² by 25 Å, with a dipole correction. Its k-mesh is 2×2 shifted for structures and 3×3 shifted for energies, which are extrapolated from a Gaussian smearing of 0.2 eV. Each energy had a search for lower electronic states. rev-vdW-DF2's also tested for a magnet, and the other methods have spin only where it found one. Wavenumbers are with the slab held still, so by the reduced mass the stretch of a bond to one of its atoms is too low, by up to about half where that atom is much the lighter. Reactants and products are each at their lowest found, and apart, from runs that aren't among those timed here. For a metal complex that any cycle doses, a whole silane, H2, O2, O3 and N2O, that is only among the forms in which it lands from the gas. Free molecules and solids were relaxed in rev-vdW-DF2 too, in cells and meshes of their own, and each method has one cutoff for them and the slab. Atoms count as bonded within 1.22 times the sum of their covalent radii plus 0.1 Å, and hollows of different stacking aren't told apart.", "search": "The learned potential PET-MAD began 32 scans, and refined the lowest, which it also tried at 24 other places. Another learned potential climbed from 32 copies of the lowest tops. A second search began from a low pose of Rh(CH2CHCH2)3* that DFT had relaxed. DFT tried 4 of the lowest paths, and a lower one may exist. Moves between sites and conformers are taken to be faster than the step. One calculator jumped between all these structures, which is the likely cause of any warning on its trajectory's energy.", "known_errors": ["Against 15 barriers of small molecules on Ru, Rh, Ir and NiAl, derived from measurements (three are those of functionals that match molecular beams, one of them RPBE), the mean absolute error was 0.41 eV (46% of the mean size) in rev-vdW-DF2, 0.50 (55%) in r²SCAN+rVV10, 0.35 (39%) in optB88-vdW and 0.16 (18%) in RPBE. On average rev-vdW-DF2 put the 7 from the gas 0.56 eV (77%) too low, the 5 splittings on the surface 0.29 eV (31%) too low and the 3 recombinations 0.28 eV (22%) too high. In rev-vdW-DF2, 29 differences between them of over 0.2 eV (0.87 on average) were 58% off, and 86% had the right sign. So rev-vdW-DF2 missed our pass mark (0.2 eV and 25%, with differences under 50% off and 85% right in sign). RPBE met it. Trends between faces are barely tested. No measured case had a halogen, a precursor or a large ligand, or was on Mo or a silicide.", "In all 26 whole reactions that were checked against tabulated enthalpies (of metal halides, carbonyls and RuO₄), all four methods put the way from the gaseous precursor to the film too far uphill, by a mean 1.6 to 1.9 eV a molecule (47% to 57% of the mean size). Their spread doesn't show this error, and how it's shared among the steps is unknown.", "A random 162 steps were searched again on PET-MAD alone, about three times as hard and from another seed. In rev-vdW-DF2 its top was over 0.1 eV lower (about 14% of a typical barrier) in 24, and that much higher in 11. Only 10 of the lower ones were converged saddles that lead to the products, and those were at most 0.5 eV lower.", "As a test of the program alone, VASP made r²SCAN+rVV10 single points on the same structures for 1099 steps of smaller fragments without spin. Its barriers differed from our DFT code's by a mean 0.004 eV (0.6% of their mean size), and by at most 0.03."], "outcome": "The top is a saddle that was converged on DFT's forces, with a negative curvature along its mode. DFT relaxations from its two sides gave the structures before and after it. Those could stop at 0.05 eV/Å, so either may be a shelf and no true minimum. The saddle's mode hardly changes the reacting Rh–C distance, so it's mainly another motion, such as a turn, a slide or an approach to the slab.", "top_above_the_reactants_eV": {"rev-vdW-DF2": -0.05, "r²SCAN+rVV10": -0.15, "optB88-vdW": 0.04, "RPBE": 0.1, "range": "0.25 eV, of values near zero (0.19 eV without RPBE)"}, "top_above_the_free_molecule_eV": {"rev-vdW-DF2": -4.27, "r²SCAN+rVV10": -5.08, "optB88-vdW": -4.05, "RPBE": -1.38, "range": "3.70 eV, 100% of their mean size (1.03 eV without RPBE)", "signs": "agree"}, "reaction_energy_eV": {"rev-vdW-DF2": -0.74, "r²SCAN+rVV10": -0.87, "optB88-vdW": -0.69, "RPBE": -0.81, "range": "0.18 eV, 23% of their mean size (0.18 eV without RPBE)", "signs": "agree"}, "rates": {"about": "By transition-state theory, at kT/h over the highest in free energy of the top and the two sides, with no tunnelling, diffusion or count of equivalent paths. Where two fragments meet, a constant is per site, and is to be multiplied by both coverages. The adsorbate's atoms vibrate harmonically on a rigid slab, with imaginary modes and those under 50 cm⁻¹ raised to that, which understates the entropy of what is loosely bound.", "°C": [200, 300, 400], "forward": {"rev-vdW-DF2_zero_point_change_to_the_top_eV": -0.08, "rev-vdW-DF2_prefactor_over_the_top_at_300_°C_per_s": "1.7e+12", "log10_rate_constant_per_s": {"rev-vdW-DF2": [13.0, 13.1, 13.1], "r²SCAN+rVV10": [13.0, 13.1, 13.1], "optB88-vdW": [12.6, 12.6, 12.6], "RPBE": [11.9, 12.0, 12.1], "range": [1.1, 1.1, 1.0], "range_without_RPBE": [0.4, 0.5, 0.5]}}, "backward": {"rev-vdW-DF2_zero_point_change_to_the_top_eV": -0.06, "rev-vdW-DF2_prefactor_over_the_top_at_300_°C_per_s": "8.4e+11", "log10_rate_constant_per_s": {"rev-vdW-DF2": [4.6, 6.1, 7.2], "r²SCAN+rVV10": [3.1, 4.9, 6.1], "optB88-vdW": [4.8, 6.0, 6.9], "RPBE": [2.7, 4.4, 5.5], "range": [2.1, 1.7, 1.7], "range_without_RPBE": [1.7, 1.2, 1.1]}}, "from_the_gas": {"about": "Of an ideal gas that is trapped at every collision, and then either leaves or takes this step, on 15 sites a nm².", "collisions_per_site_and_s_at_10_Pa": [5400.0, 4900.0, 4500.0], "log10_chance_per_collision": {"rev-vdW-DF2": [0.0, 0.0, 0.0], "r²SCAN+rVV10": [0.0, 0.0, 0.0], "optB88-vdW": [0.0, 0.0, 0.0], "RPBE": [0.0, 0.0, 0.0], "range": [0.0, 0.0, 0.0], "range_without_RPBE": [0.0, 0.0, 0.0]}}}, "in_rev-vdW-DF2": {"apart": {"Rh(CH2CHCH2)3*": "Rh to 4 Rh; C to 2 Rh; H to 1 Rh; C to 1 Rh (×5)", "Rh(CH2CHCH2)2*": "Rh to 4 Rh; C to 2 Rh (×2); H to 1 Rh; C to 1 Rh (×2)", "CH2CHCH2*": "C to 1 Rh (×2); C to 2 Rh"}, "along_the_path": {"before": {"eV_against_the_top_on_the_structures_mesh": -0.01, "parting_Rh1–C15_Å": 2.42, "bonded": "Rh to 4 Rh; C to 2 Rh (×2); H to 1 Rh (×2); C to 1 Rh (×5)"}, "top": {"eV_against_the_top_on_the_structures_mesh": 0.0, "parting_Rh1–C15_Å": 2.43, "bonded": "Rh to 4 Rh; C to 2 Rh (×2); H to 1 Rh; C to 1 Rh (×5)"}, "after": {"eV_against_the_top_on_the_structures_mesh": -0.34, "parting_Rh1–C15_Å": 2.92, "bonded": "Rh to 4 Rh; C to 2 Rh; H to 1 Rh; C to 1 Rh (×6)"}}, "at_the_top": {"bonds_to_the_slab_Å": {"Rh1–Rh(s)": [2.55, 2.6, 2.66, 2.69], "C7–Rh(s)": [2.13, 2.36], "H9–Rh(s)": [1.87], "C10–Rh(s)": [2.19, 2.31], "C13–Rh(s)": [2.31], "C15–Rh(s)": [2.15], "C18–Rh(s)": [2.14], "C21–Rh(s)": [2.15], "C23–Rh(s)": [2.12]}, "own_bonds_Å": {"Rh1–C2": 2.17, "Rh1–C5": 2.21, "C2–C5": 1.41, "C5–C7": 1.47, "C7–H9": 1.16, "C10–C13": 1.46, "Rh1–C15": 2.43, "C13–C15": 1.44, "C18–C21": 1.46, "Rh1–C23": 2.5, "C21–C23": 1.48, "Rh1–H25": 1.9, "C23–H25": 1.15}, "bader_charge_e": -0.46, "bader_charges_e": {"Rh1": 0.23, "C2": -0.11, "C5": -0.06, "C7": -0.17, "C10": -0.22, "C13": -0.09, "C15": -0.15, "C18": -0.12, "C21": -0.08, "C23": -0.14}, "work_function_eV": {"clean": 5.37, "with_it": 4.41}, "d_band_centre_of_the_bonded_atoms_when_clean_eV": -1.69, "largest_move_of_a_slab_atom_Å": 0.22, "wavenumbers_cm-1": "80i 87 104 117 123 127 148 155 156 169 189 193 270 287 336 352 362 365 381 410 419 430 478 486 490 623 647 680 690 731 762 827 875 888 895 917 922 925 929 939 952 962 972 1081 1125 1129 1139 1142 1156 1172 1203 1281 1292 1321 1348 1351 1382 1385 1399 1472 2284 2367 2784 2825 2846 2887 2931 2941 2962 2968 2976 3006 3023 3039 3090", "structure_Å": "Rh1 0.00 0.00 1.85; C2 -1.16 -0.27 3.66; H3 -1.14 0.63 4.29; H4 -0.84 -1.19 4.16; C5 -2.06 -0.32 2.58; H6 -2.66 0.57 2.36; C7 -2.47 -1.56 1.90; H8 -2.16 -2.49 2.41; H9 -3.63 -1.62 1.89; C10 3.85 -2.92 1.77; H11 4.25 -3.88 2.19; H12 4.48 -2.10 2.17; C13 2.41 -2.73 1.96; H14 1.80 -3.62 2.22; C15 1.90 -1.44 2.34; H16 2.65 -0.69 2.61; H17 1.02 -1.48 3.01; C18 -0.43 3.73 2.07; H19 -1.08 2.92 2.43; H20 -0.68 4.70 2.50; C21 1.00 3.41 2.04; H22 1.67 4.16 2.48; C23 1.47 2.01 2.11; H24 2.50 1.91 2.48; H25 0.80 1.41 2.83; Rh(s) -1.24 -1.54 0.16; Rh(s) -1.20 1.25 -0.01; Rh(s) 1.55 -1.48 0.22; Rh(s) 1.55 1.28 0.12; Rh(s) -3.92 -1.49 0.04; Rh(s) 4.24 -4.19 0.03; Rh(s) 4.26 -1.48 0.03; Rh(s) -1.15 3.92 0.06; Rh(s) 1.51 3.92 0.02"}}, "notes": ["Whatever has over nine atoms other than H is in a wider cell than the rest. Each energy is taken against its own cell's clean slab.", "In rev-vdW-DF2, r²SCAN+rVV10 the top lies below the reactants or the products, so the barrier is only the rise to the higher of those."], "doubts": ["Some of these results are doubtful; see the notes after them."], "notes_on_the_results": {"doubts": ["Rh(CH2CHCH2)3* is 0.22 eV higher in rev-vdW-DF2 in the lowest pose found with no bond past the usual limit.", "On PET-MAD the molecule broke as it landed in 29 of 112 tries, so it probably also has a faster way to split than this one."]}, "run_times": ["a search for a fragment's poses with the learned potential PET-MAD (150 atoms): 2,967 s on 16 vCPUs (Intel Xeon).", "a search for a step's saddles with the learned potential PET-MAD, 2 runs (150 atoms): 3,048 to 4,002 s each on 16 vCPUs (AMD EPYC, Intel Xeon).", "rev-vdW-DF2 search for a saddle and its ends in our DFT code, with the learned potential PET-MAD choosing the steps, 4 runs (150 atoms): 1,747 to 7,432 s each on 16 vCPUs (AMD EPYC, Intel Xeon).", "rev-vdW-DF2 relaxation of a slab in our DFT code (125 atoms): 209 s on 16 vCPUs (Intel Xeon).", "a run of our DFT code that needed more memory, 2 runs (125 to 150 atoms): 392 to 912 s each on 16 vCPUs (Intel Xeon).", "rev-vdW-DF2 single point on a slab in our DFT code, with a search for lower electronic states, 2 runs (125 to 150 atoms): 366 to 1,073 s each on 32 vCPUs (AMD EPYC, Intel Xeon).", "r²SCAN+rVV10 single point on a slab in our DFT code, with a search for lower electronic states, 2 runs (125 to 150 atoms): 375 to 561 s each on 16 vCPUs (AMD EPYC, Intel Xeon).", "optB88-vdW single point on a slab in our DFT code, with a search for lower electronic states, 2 runs (125 to 150 atoms): 151 to 164 s each on 16 vCPUs (AMD EPYC).", "RPBE single point on a slab in our DFT code, with a search for lower electronic states, 2 runs (125 to 150 atoms): 137 to 285 s each on 16 vCPUs (AMD EPYC, Intel Xeon).", "rev-vdW-DF2 single point on a slab in our DFT code, with a search for lower electronic states (125 atoms): 210 s on 16 vCPUs (Intel Xeon).", "searches for saddles and their ends with a learned potential, and not DFT (150 atoms): 40 s on one shared H100.", "rev-vdW-DF2 relaxation of a held top in our DFT code, with the learned potential PET-MAD choosing the steps, 2 runs (150 atoms): 191 to 664 s each on 16 vCPUs (AMD EPYC, Intel Xeon).", "rev-vdW-DF2 force constants of an adsorbate by finite differences in our DFT code, 5 runs (150 atoms): 1,230 to 3,272 s each on 16 vCPUs (AMD EPYC, Intel Xeon)."]}